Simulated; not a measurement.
{"formula": "La3NiIr2Zn3", "space_group": "P-62m", "property": "relaxed structure and formation energy", "method": {"name": "r²SCAN", "program": "our DFT code", "known_error": "On alloys and other crystals with few anions or none in our tests, it missed measured formation enthalpies by 0.05 eV per atom and volumes by 1.5% on average. Its competing phases and elements may have used any of our builds. Put on one zero, their energies agreed within 0.13 meV per atom in nine of ten, but about one magnetic run in fifty ended in another state."}, "notes": ["A learned potential took the relaxation's first steps, and DFT finished it. No distortion of lower symmetry was looked for, except any that an order of spins or orbitals brings, so the crystal may be unstable against one.", "The values with spin–orbit coupling rest on a further run, with no atom moved. All the others leave it out. In our tests on six compounds, our DFT code and VASP differed by 0.01 eV per atom on average in the coupling's effect on the formation energy.", "The hull is built from a list of measured and predicted phases of these elements, in the same method. Most of those were relaxed by a learned potential and then loosely by DFT, which in a few left the potential's cell as it was.", "In our tests the cohesive energies of 22 transition metals missed by 0.4 eV per atom on average, and a compound carries its elements' errors in proportion.", "The states at the Fermi level are averaged over about 0.1 eV.", "Our list of phases has no other structure of this formula, so none was compared."], "values": {"formation_energy_eV_per_atom": -0.573, "energy_above_hull_meV_per_atom": 15, "cohesive_energy_eV_per_atom": 4.47, "band_gap_eV": 0.0, "states_at_fermi_level_per_eV_per_atom": 0.6, "unenhanced_sommerfeld_coefficient_mJ_per_K2_per_mol_of_atoms": 1.42, "density_g_per_cm3": 9.51, "volume_Å3_per_atom": 20.49, "magnetic_order": "none", "formation_energy_with_spin_orbit_eV_per_atom": -0.554, "band_gap_with_spin_orbit_eV": 0.0, "states_at_fermi_level_with_spin_orbit_per_eV_per_atom": 0.6, "dimensions_of_bonding": 3, "is_polar": false, "nearest_neighbours_Å": {"Ni–Zn": 2.56, "Ir–Zn": 2.94, "La–Ir": 2.96}, "neighbours": {"La": "4 Ir at 2.96 Å, 1 Ni at 3.06 Å, 6 Zn (2 at 3.30 and 4 at 3.31 Å) and 4 La at 3.80 Å", "Ni": "6 Zn at 2.56 Å and 3 La at 3.06 Å", "Ir": "3 Zn at 2.94 Å and 6 La at 2.96 Å", "Zn": "2 Ni at 2.56 Å, 2 Zn at 2.81 Å, 2 Ir at 2.94 Å and 6 La (2 at 3.30 and 4 at 3.31 Å)"}, "shortest_distances_of_other_pairs_Å": {"Ni–Ni": 3.97, "Ir–Ir": 3.97}, "lowest_mixture_of_other_formulas": [{"formula": "LaIrZn", "space_group": "Pnma", "share_of_atoms": 0.524, "formation_energy_eV_per_atom": -0.681, "structure_is_by_analogy": true}, {"formula": "LaNiZn2", "space_group": "Cmcm", "share_of_atoms": 0.254, "formation_energy_eV_per_atom": -0.406, "structure_is_by_analogy": true}, {"formula": "La5Ir3", "space_group": "P4/ncc", "share_of_atoms": 0.127, "formation_energy_eV_per_atom": -0.729, "structure_is_from": "the Materials Project"}, {"formula": "LaNi3Zn2", "space_group": "P6/mmm", "share_of_atoms": 0.095, "formation_energy_eV_per_atom": -0.365, "structure_is_by_analogy": true}], "energy_above_that_mixture_meV_per_atom": 15}, "structure": {"cell": {"a": 7.319, "c": 3.975}, "sites": [["La", "3f", 0.4181, 0, 0], ["Ni", "1a", 0, 0, 0], ["Ir", "2d", "1/3", "2/3", 0.5], ["Zn", "3g", 0.7785, 0, 0.5]], "relaxed_in": "r²SCAN", "before_relaxation": {"source": "a calculated one from the Open Quantum Materials Database", "space_group": "P-62m", "cell": {"a": 7.324, "c": 4.008}, "sites": [["La", "3f", 0.4145, 0, 0], ["Ni", "1a", 0, 0, 0], ["Ir", "2d", "1/3", "2/3", 0.5], ["Zn", "3g", 0.7713, 0, 0.5]]}}, "notes_on_the_results": {"notes": ["The formation energy is relative to double hcp La, ferromagnetic fcc Ni, fcc Ir and hcp Zn.", "No lower state came from starting with parallel spins."]}, "run_times": {"relaxation_and_ground_state": ["The learned potential PET-OMat, first guess at the structure, which DFT may not use (9 atoms): 7 s on 4 vCPUs (Intel Xeon).", "Our DFT code, r²SCAN single point, 5 runs (9 atoms): from 10 s (225 k-points, light settings) to 25 s (637 k-points) on 4 vCPUs (AMD EPYC), summing to 96 s.", "Our DFT code, r²SCAN relaxation (9 atoms, 250 k-points, 5 steps): 22 s on 4 vCPUs (AMD EPYC).", "Our DFT code, r²SCAN relaxation (9 atoms, 637 k-points, 4 steps): 17 s on 16 vCPUs (AMD EPYC).", "Our DFT code, r²SCAN single point with band energies (9 atoms, 270 k-points, bands at 128 k-points): 18 s on 16 vCPUs (AMD EPYC).", "Our DFT code, r²SCAN single point with density of states (9 atoms, 128 k-points, 1,024-point k-mesh for the density of states): 25 s on 4 vCPUs (AMD EPYC).", "Our DFT code, r²SCAN+SOC single point with density of states (9 atoms, 128 k-points, 1,024-point k-mesh for the density of states): 31 s on 16 vCPUs (AMD EPYC).", "Together these used 28 vCPU-minutes."]}}